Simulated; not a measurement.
{"formula": "BaZnF4", "space_group": "Cmc2_1", "property": "point defect", "of": {"defect": "La on Ba's site"}, "method": {"name": "r²SCAN supercell at one k-point, searched from several starting structures in PBEsol, corrected for its size, and set against HSE06's band edges", "program": "VASP 6.6.1, with our DFT code for the band edges and the permittivity, and pydefect 0.10.1 for the correction"}, "notes": ["Charges from +1 to −3 were calculated, in a supercell of 48 atoms whose images lie 9.5 Å apart. There, at one mean-value k-point, away from Γ, VASP relaxed 19 defect structures with PBEsol, and then, with r²SCAN, the best at each charge that the defect held. A relaxation stops, often at its first step in the second functional, once it is predicted to gain under 4 meV more in the first or 8 meV in the second, and that gain is counted. One that runs out of steps may have up to 50 meV left. The size correction (after Kumagai and Oba) uses a static permittivity of 9.7 to 16.3 by axis.", "Only the nearest neighbours are listed, so longer bonds may be left out.", "The remaining notes are on the crystal's structure and ground state.", "The gap of a halide in r²SCAN is typically 25 to 35% too narrow, by our tests."], "caution": "Some of these results are doubtful; see the notes after them.", "structure": {"cell": {"a": 4.212, "b": 14.497, "c": 5.823}, "sites": [["Ba", "4a", 0, 0.1463, 0], ["Zn", "4a", 0, 0.4122, 0.0375], ["F", "4a", 0, 0.0777, 0.5483], ["F", "4a", 0, 0.3012, 0.2394], ["F", "4a", 0, 0.3312, 0.767], ["F", "4a", 0, 0.4718, 0.3615]], "relaxed_in": "r²SCAN", "starting_structure": "a measured one from the Crystallography Open Database"}, "values": {"stable_charges": null, "transition_levels": null}, "ground_state": {"method": "r²SCAN", "program": "our DFT code", "energy_above_hull_meV_per_atom": 2, "magnetic_order": "none"}, "notes_on_the_results": {"notes": ["The band edges are HSE06's, by our DFT code, 7.1 eV apart. Aligned by the mean electrostatic potential, HSE06's valence-band top lies 1.31 eV below r²SCAN's, and its conduction-band bottom 0.45 eV above r²SCAN's, whose gap is 5.37 eV with the supercell's settings. Unless it is said below, a deep level stays put while those edges move, so its depth changes by that edge's shift.", "The defect's levels aren't settled, since at a charge of −3 the whole cell rearranged. Started from the same rearrangement, the perfect supercell gains nothing that matters in PBEsol, so the rearrangement is the defect's own, and reaches too far for this cell.", "The study goes on without counting those runs of the defect, so none of the numbers below is settled. That leaves no calculated state at a charge of −3, though one there may be stable. It may lie far lower, so any formation energy below may be far too high, and any charge beyond those that were calculated is a guess. As the Fermi level rises through the gap, the defect's charge goes from +1 to 0, then −1. (+1/0) lies 5.22 eV above the valence-band top and 1.92 eV below the conduction-band bottom: its electron traps itself on a single La (one with 9 F neighbours). That comes from the closed shell's own orbital, counted from the band edge, which avoids the self-interaction that spreads such a carrier. This level moves with that edge, so HSE06's shift is no part of its depth. (0/−1) isn't settled: it comes out 6.07 eV above the valence-band top and 1.07 eV below the conduction-band bottom, but would move towards the trapped electron's level by as much as that one is too deep. The crossing (+1/−1) doesn't depend on that, and lies 5.64 eV above the valence-band top. A missing state could only deepen the donor level.", "At a charge of +1, it has 9 F at 2.43 to 2.82 Å, where Ba had 9 F at 2.64 to 3.00 Å, and lies 0.3 Å off the site. At a charge of −1, it has 9 F at 2.28 to 2.87 Å, where Ba had 9 F at 2.64 to 3.00 Å, and one F atom has moved 2.5 Å off its site. At a charge of 0 the defect has the trapped electron. 100% of its orbital is on one La. The La's 9 bonds to F, of 2.43 to 2.82 Å, change by between −0.02 and +0.43 Å. The La moves 0.30 Å relative to those neighbours.", "Formation energy, not settled: −0.43 eV with the Fermi level in mid-gap (−4.00 eV at the valence-band top and 0.15 eV at the conduction-band bottom), under the conditions of growth that favour the defect most, with chemical potentials, counted from the elements at 0 K, of −6.28 eV for La and −4.64 eV for Ba, in equilibrium with elemental Zn, solid BaF₂ from the Materials Project, solid Ba₆Zn₇F₂₆ from the Materials Project and solid Ba₄La₃F₁₇ (structure by analogy). Where the energy is below zero, the defect would form until it had moved the Fermi level. These energies put the crystal 2 meV per atom above its competing phases of other formulas, which is within the functional's error, so it is taken as level with them, which narrows the chemical potentials' range or fixes them.", "At a charge of 0 the defect can capture a hole from the valence-band top, which frees 5.22 eV. Its luminescence isn't settled, since its levels aren't, so these numbers are only for information. The atoms then move, by 4.5 amu^½ Å in mass-weighted distance, and give 1.77 eV to phonons, so the emission peaks at 3.45 eV. Of that relaxation, 0.71 eV is the correction for the cell's size, mostly for the ions' polarisation beyond it. The motion and its forces are only those within the cell. By the forces that set off that motion, the phonons' mean energy is 37 meV, and so the Huang–Rhys factor is 48. That makes the band 0.61 eV wide at half its height in the cold, and 0.77 eV at 300 K. The two states' parabolas cross 1.7 eV up, which is the classical barrier to capture without light. Any error in HSE06's gap passes into these energies.", "At a charge of −1 and −3 at least one starting structure didn't settle, or rearranged the whole cell, and is left out. Where La has a partly filled d or f shell, its levels are less sure, since r²SCAN misplaces such a shell.", "These further numbers aren't settled. A state at a charge of −3 isn't counted, since the whole cell rearranged. If it is counted, then by r²SCAN's own states, at +1, 0, −1, −2 and −3, without the trapped one, (−1/−3) lies 1.21 eV below the conduction-band bottom."], "on_the_method": {"known_error": "Twenty donors' levels were 0.15 eV from measured ones on average, but the seven deeper than 0.1 eV were 0.4 off and the worst 1.4; formation energies were 0.5 eV off for Schottky and Frenkel pairs, nearly all in halides, and a like calculation of neutral oxygen vacancies was 0.8 eV off."}}, "run_times": {"this_property": ["Our DFT code, r²SCAN single point (12 atoms, 48 k-points): 11 s on 4 vCPUs (AMD EPYC).", "Our DFT code, HSE06 single point with band energies (12 atoms, 36 k-points, bands at 3 k-points): 51 s on 16 vCPUs (AMD EPYC).", "Our DFT code, r²SCAN single point with band energies (12 atoms, 135 k-points, bands at 4 k-points): 13 s on 4 vCPUs (AMD EPYC).", "Our DFT code, r²SCAN DFPT Γ-point phonons, permittivity and Born charges with their ground state (12 atoms, 48 k-points, further k-points of its own for the field's response): 24 s on 16 vCPUs (AMD EPYC).", "pydefect, finite-size charge corrections, 28 runs: 1 to 3 s each on 4 vCPUs (AMD EPYC), summing to 56 s.", "Its runs, timed or not, include those on the perfect crystal, and any on an element, but not those behind its hull of competing phases."]}}